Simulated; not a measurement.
{"formula": "HfTaW14", "space_group": "Cmmm", "property": "optical response and colour of a metal", "method": {"name": "r²SCAN", "program": "dft", "known_error": "In our tests on 21 metals, its reflectance near 633 nm missed the measured one by 4 percentage points in the median, but by 19 to 28 in copper, TiN and AuAl₂, and in an earlier test by 38 in VN."}, "notes": ["The spectrum is that of independent particles, without local fields or spin–orbit coupling. The free electrons' damping isn't calculated, but taken as 0.1 eV. The transitions between bands are smeared by 0.1 eV, and their lifetimes, which would smooth peaks and dips, are left out.", "A reflectance is a flat surface's at normal incidence, and the colour is that of its mirror reflection in daylight. They and ε are means over polarisations. The film is free-standing and has that mean ε, and the sunlight is AM1.5G. The sphere is far smaller than the wavelength, and a value for a range is a mean over photon energy.", "The lowest plasmon is taken as the first energy at which ε₁ rises through zero with an ε₂ under 2, or under 5 if that zero is sharp."], "values": {"unscreened_plasma_energy_of_free_electrons_eV": 6.12, "polarisation_of_plasmon_and_onset": "none, as they are those of the mean ε", "lowest_plasmon_eV": null, "interband_onset_eV": null, "reflectance_percent": {"450 nm": 52, "550 nm": 55, "633 nm": 58, "650 nm": 59}, "permittivity_at_633_nm": {"ε1": -1.7, "ε2": 25}, "interband_ε2": {"0.5 eV": 43, "0.75 eV": 32, "1 eV": 35, "1.25 eV": 34, "1.5 eV": 33, "2 eV": 24, "3 eV": 20, "5 eV": 20}, "plasmonic_quality_−ε1/ε2_at_633_nm": 0.07, "colour_CIELAB": {"L*": 79, "a*": 2, "b*": 3, "C*": 3}, "sunlight_absorbed_by_an_opaque_piece_percent": 37, "daylight_through_a_10_nm_film_percent": 20, "width_of_hyperbolic_range_eV": 0.0, "absorption_of_a_small_sphere_in_water_um2_per_um3": {"400 to 700 nm": 11, "700 to 1350 nm": 4.2}, "mean_interband_ε2_from_800_to_2500_nm": 34}, "structure": {"cell": {"a": 6.375, "b": 9.031, "c": 9.025}, "sites": [["Hf", "2a", 0, 0, 0], ["Ta", "2b", 0.5, 0, 0], ["W", "2c", 0.5, 0, 0.5], ["W", "2d", 0, 0, 0.5], ["W", "4e", 0.25, 0.25, 0], ["W", "4f", 0.25, 0.25, 0.5], ["W", "8n", 0, 0.2499, 0.2515], ["W", "8o", 0.2515, 0, 0.257]], "relaxed_in": "r²SCAN", "starting_structure": "a calculated one from the Alexandria database"}, "ground_state": {"method": "r²SCAN", "program": "dft", "energy_above_hull_meV_per_atom": 40, "magnetic_order": "none"}, "notes_on_the_results": {"notes": ["The free electrons' plasma energy is 6.12 eV (6.2 along a, 6.1 along b and 6.1 along c). The mean ε₁ first rises through zero at 2.17 eV, but with an ε₂ of 22 that is too damped to count as a plasmon. The mean ε has no plasmon up to 24 eV.", "Up to 8 eV, the mean ε₂ of the transitions between bands has a local peak of 22 at 5.3 eV. It is already over 1 at 0.3 eV, the lowest energy that is looked at, so no onset is given.", "The absorption of a small sphere of it in water has no strong, clear peak between 0.5 and 5 eV, but rises to 24 μm² per μm³ by 5 eV. The sphere's plasmon needs ε₁ near −3.5 and a small ε₂.", "From 1.30 eV to 1.45 eV, ε₁ is negative for one polarisation and positive for another, and that is the widest of several such stretches. But to count as hyperbolic it has to be larger in size than ε₂ in both, and no such range is 0.05 eV wide. Within that stretch it comes nearest at 1.36 eV, where ε is 0.79 + 35i along a, −7.5 + 33i along b and −6.5 + 38i along c."]}, "run_times": {"this_property": ["r²SCAN single point with independent-particle optics (16 atoms, 256 k-points, 278 bands, k·p interpolation between the k-points): 90 s on 16 vCPUs (AMD EPYC)."]}}